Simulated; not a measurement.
{"material": "amorphous Ta₀.₆Si₀.₄O₂.₃ on Si₃Ge", "family": "amorphous insulators on silicon, germanium and other cubic channels", "design": {"channel": "Si3Ge", "host": "Ta", "guest": "Si", "share": 0.4, "nitrogen": 0}, "what": "one periodic stack of amorphous Ta₀.₆Si₀.₄O₂.₃ and Si₃Ge(001), with two interfaces", "formula": "Ta22Ge24O101Si79", "method": "A stack is periodic, with two abrupt interfaces on Si₃Ge(001), and has no native oxide, interlayer, hydrogen or fixed charge. The insulator has just enough extra anions to take the electrons of the faces' cut bonds. The channel is an unstrained, ordered cell of eight atoms, and not a random alloy. The insulator was melted and quenched between the faces by the learned potential PET-MAD, with every mass set to 25 u, under restraints that keep the channel whole, its back bonds free of anions, the anions apart and the film unpolarised. Then r²SCAN relaxed it for up to about eight steps at one k-point, with the channel's inner planes held, and lined up the two sides by the potentials at their atoms. The insulator's edges are medians over 6 cells of the glass alone, which PET-MAD quenched and r²SCAN relaxed. They are from PBE0 with 1/ε∞ of exact exchange, in one snapshot of PET-MAD's zero-point and 300 K vibrations. The channel's edges are HSE06's at r²SCAN's lattice, with the valence edge raised as spin–orbit coupling raises r²SCAN's. The code is our DFT code, but for the channel's lattice and spin–orbit shift and the glass's ε∞, which are VASP's.", "check_against_measurements": {"summary": "This method failed its check, against internal photoemission from one group on 12 channels and photoemission from seven groups on silicon. Between channels, a change in the insulator's conduction edge over the channel's valence edge was 0.68 eV off (root mean square), where 0.5 was allowed and predicting no change gives 0.70. A change of insulator was 0.69 eV off for electrons, against 0.64, and 0.87 for holes, against 0.92. Without silica, both were about twice as far off as predicting no change. Against internal photoemission, the conduction edges of insulators other than silica lay 0.5 eV too low on silicon, on average, and 0.5 eV too high on germanium. Barriers for holes were 0.7 eV too high on average, and Al₂O₃'s and HfO₂'s on silicon 0.9 to 2.3 eV too high. Nine of the alloy channels weren't compared, SiGe among them. The channel's gap, which the barrier for electrons subtracts, is unchecked, as are the density, the permittivity and the bonds.", "properties": {}}, "caveats": ["The potential feels no long-range field, and it sets where the ions near the interface end up, and so the interface's dipole. Melting eight pairs again in r²SCAN moved their mean barriers by up to 0.7 eV, and the standard errors leave that out.", "A stack has a gap if r²SCAN gives it over 0.3 eV at its one k-point. The others are averaged in, and the mean is unsound if they are the majority.", "By our own rule, a cell is partly crystallised if its cations' strongest Bragg peak is over half a perfect crystal's. Glassy ones have 0.15 to 0.4 of it, and some lie between.", "The hybrid's gaps of these glasses can miss those of real films by about 2 eV either way. Silica's is 9.9 eV against a measured 8.9 (Afanas'ev and Stesmans, 2000)."], "against_photoemission": "This very pair wasn't compared. In the check's Ta₂O₅ on Si, the barrier for holes is 0.53 eV above one group's measured value. This design may miss by another amount.", "this_stack": {"electron_barrier_ev": 0.914, "hole_barrier_ev": 4.551, "r2scan_gap_at_one_k_point_ev": 0.819}, "mean_of_all_stacks": {"electron_barrier_ev": 1.189, "hole_barrier_ev": 4.275, "percent_with_a_gap": 100.0}, "partly_crystallised": false, "strongest_bragg_peak_of_the_cations": 0.203, "mean_atom_of_the_channel_faces": {"bonds_to_insulator_anions": 2.125, "bonds_to_insulator_cations": 0.0, "bonds_along_the_face": 0.0, "share_with_under_four_bonds": 0.0}, "largest_force_left_ev_angstrom": 0.118, "quench_ps": 13.8, "structure_from_learned_potential": {"lattice_angstrom": [[10.99, 0.0, 0.0], [0.0, 10.99, 0.0], [0.0, 0.0, 32.93]], "sites_fractional": [["Si", 0.9622, 0.9804, 0.418], ["Si", 0.262, 0.2795, 0.4168], ["Si", 0.0165, 0.537, 0.4164], ["Si", 0.2299, 0.7269, 0.415], ["Si", 0.5239, 0.0251, 0.417], ["Si", 0.7289, 0.2251, 0.4164], ["Si", 0.4568, 0.4906, 0.418], ["Si", 0.7609, 0.7721, 0.4228], ["Ge", 0.1137, 0.3789, 0.3768], ["Si", 0.3756, 0.1332, 0.3783], ["Ge", 0.1159, 0.8758, 0.3787], ["Si", 0.3664, 0.6249, 0.3722], ["Ge", 0.615, 0.3782, 0.3806], ["Si", 0.8674, 0.1216, 0.3744], ["Ge", 0.6218, 0.873, 0.3775], ["Si", 0.871, 0.6388, 0.3772], ["Si", 0.9957, 0.2473, 0.3346], ["Ge", 0.2499, 0.0021, 0.3364], ["Si", 0.9983, 0.7517, 0.3336], ["Ge", 0.2443, 0.4966, 0.3319], ["Si", 0.4994, 0.2519, 0.3345], ["Ge", 0.7463, 0.9958, 0.3325], ["Si", 0.4983, 0.749, 0.3343], ["Ge", 0.7486, 0.5013, 0.3366], ["Si", 0.1236, 0.1264, 0.292], ["Si", 0.3764, 0.3736, 0.292], ["Si", 0.1236, 0.6264, 0.292], ["Si", 0.3764, 0.8736, 0.292], ["Si", 0.6236, 0.1264, 0.292], ["Si", 0.8764, 0.3736, 0.292], ["Si", 0.6236, 0.6264, 0.292], ["Si", 0.8764, 0.8736, 0.292], ["Si", 0.9986, 0.0014, 0.2512], ["Si", 0.2514, 0.2486, 0.2512], ["Si", 0.9986, 0.5014, 0.2512], ["Si", 0.2514, 0.7486, 0.2512], ["Si", 0.4986, 0.0014, 0.2512], ["Si", 0.7514, 0.2486, 0.2512], ["Si", 0.4986, 0.5014, 0.2512], ["Si", 0.7514, 0.7486, 0.2512], ["Ge", 0.1236, 0.3736, 0.2095], ["Si", 0.3764, 0.1264, 0.2095], ["Ge", 0.1236, 0.8736, 0.2095], ["Si", 0.3764, 0.6264, 0.2095], ["Ge", 0.6236, 0.3736, 0.2095], ["Si", 0.8764, 0.1264, 0.2095], ["Ge", 0.6236, 0.8736, 0.2095], ["Si", 0.8764, 0.6264, 0.2095], ["Si", 0.9986, 0.2486, 0.1669], ["Ge", 0.2514, 0.0014, 0.1669], ["Si", 0.9986, 0.7486, 0.1669], ["Ge", 0.2514, 0.5014, 0.1669], ["Si", 0.4986, 0.2486, 0.1669], ["Ge", 0.7514, 0.0014, 0.1669], ["Si", 0.4986, 0.7486, 0.1669], ["Ge", 0.7514, 0.5014, 0.1669], ["Si", 0.1236, 0.1264, 0.1252], ["Si", 0.3764, 0.3736, 0.1252], ["Si", 0.1236, 0.6264, 0.1252], ["Si", 0.3764, 0.8736, 0.1252], ["Si", 0.6236, 0.1264, 0.1252], ["Si", 0.8764, 0.3736, 0.1252], ["Si", 0.6236, 0.6264, 0.1252], ["Si", 0.8764, 0.8736, 0.1252], ["Si", 0.9922, 0.0003, 0.0849], ["Si", 0.2565, 0.2501, 0.0839], ["Si", 0.0051, 0.496, 0.0845], ["Si", 0.2602, 0.7432, 0.0851], ["Si", 0.508, 0.9971, 0.0829], ["Si", 0.752, 0.2496, 0.082], ["Si", 0.5024, 0.4985, 0.0842], ["Si", 0.7533, 0.7541, 0.0821], ["Ge", 0.1215, 0.3605, 0.041], ["Si", 0.3908, 0.1335, 0.0432], ["Ge", 0.1158, 0.8594, 0.0498], ["Si", 0.3973, 0.6359, 0.0403], ["Ge", 0.6047, 0.357, 0.0407], ["Si", 0.8788, 0.1214, 0.0387], ["Ge", 0.6148, 0.8621, 0.036], ["Si", 0.8905, 0.6276, 0.0441], ["Si", 0.0373, 0.2015, 0.9974], ["Ge", 0.2401, 0.0024, 0.0165], ["Si", 0.0317, 0.7268, 1.0], ["Ge", 0.2406, 0.5155, 0.0053], ["Si", 0.4867, 0.1776, 0.9799], ["Ge", 0.7297, 0.0203, 0.9911], ["Si", 0.5378, 0.6699, 0.9827], ["Ge", 0.7432, 0.5074, 0.0104], ["O", 0.5428, 0.105, 0.6089], ["Ta", 0.5919, 0.6078, 0.4993], ["O", 0.129, 0.6261, 0.4304], ["Ta", 0.1426, 0.1248, 0.6511], ["O", 0.9077, 0.4962, 0.6118], ["Si", 0.429, 0.4367, 0.9383], ["O", 0.6833, 0.8589, 0.747], ["Ta", 0.2402, 0.6682, 0.767], ["O", 0.8032, 0.2267, 0.9059], ["O", 0.4274, 0.9314, 0.885], ["O", 0.2341, 0.2514, 0.8168], ["Si", 0.0893, 0.2302, 0.8114], ["O", 0.9606, 0.2749, 0.606], ["O", 0.1894, 0.2304, 0.4572], ["Ta", 0.2356, 0.5829, 0.6088], ["Ta", 0.8894, 0.3678, 0.9235], ["Si", 0.3437, 0.1615, 0.8288], ["O", 0.9653, 0.6006, 0.8308], ["O", 0.4356, 0.0681, 0.9473], ["Ta", 0.7166, 0.6659, 0.7423], ["O", 0.0599, 0.1055, 0.8357], ["O", 0.2456, 0.0048, 0.4621], ["O", 0.1363, 0.1105, 0.5248], ["O", 0.9644, 0.6484, 0.5505], ["Ta", 0.8042, 0.5925, 0.5851], ["O", 0.6643, 0.4577, 0.4712], ["O", 0.9954, 0.8156, 0.9619], ["Ta", 0.0515, 0.3971, 0.6395], ["Si", 0.4104, 0.7996, 0.5567], ["O", 0.3169, 0.5325, 0.7888], ["O", 0.5282, 0.4506, 0.8097], ["O", 0.3036, 0.0512, 0.6531], ["Si", 0.3457, 0.9061, 0.4757], ["O", 0.5831, 0.3189, 0.7315], ["O", 0.3498, 0.8945, 0.524], ["O", 0.5256, 0.3391, 0.5971], ["O", 0.3282, 0.0197, 0.8158], ["O", 0.7274, 0.232, 0.5771], ["O", 0.191, 0.9045, 0.9188], ["O", 0.2823, 0.4641, 0.9503], ["Si", 0.0592, 0.8411, 0.9178], ["O", 0.8252, 0.4522, 0.8769], ["Ta", 0.4216, 0.8735, 0.8183], ["O", 0.1737, 0.5174, 0.6583], ["O", 0.9253, 0.4591, 0.7649], ["O", 0.5993, 0.1122, 0.889], ["O", 0.3179, 0.8859, 0.9874], ["O", 0.128, 0.622, 0.98], ["Ta", 0.5946, 0.3036, 0.7871], ["Si", 0.8683, 0.4275, 0.7212], ["O", 0.3144, 0.7177, 0.7183], ["O", 0.5168, 0.5063, 0.5403], ["O", 0.6973, 0.7115, 0.4625], ["O", 0.959, 0.4548, 0.6846], ["Si", 0.4628, 0.074, 0.8989], ["O", 0.0104, 0.3367, 0.8332], ["O", 0.9897, 0.2583, 0.9556], ["O", 0.6592, 0.129, 0.7668], ["Si", 0.8713, 0.2423, 0.5696], ["O", 0.4598, 0.3006, 0.9532], ["O", 0.1421, 0.1021, 0.9868], ["O", 0.446, 0.8584, 0.7617], ["O", 0.8312, 0.2825, 0.7226], ["O", 0.0431, 0.8502, 0.808], ["O", 0.3045, 0.7802, 0.4539], ["O", 0.4734, 0.9556, 0.4575], ["Ta", 0.6712, 0.1784, 0.7045], ["O", 0.5114, 0.7789, 0.9509], ["O", 0.0548, 0.216, 0.7643], ["O", 0.3594, 0.3838, 0.4312], ["O", 0.8732, 0.7341, 0.7364], ["Si", 0.451, 0.7791, 0.7196], ["O", 0.087, 0.0466, 0.6037], ["O", 0.5478, 0.6708, 0.7261], ["O", 0.796, 0.0491, 0.8533], ["Si", 0.7447, 0.0942, 0.8982], ["O", 0.4653, 0.2108, 0.8077], ["O", 0.8903, 0.0395, 0.7758], ["O", 0.8394, 0.7549, 0.6058], ["O", 0.0729, 0.0317, 0.6982], ["O", 0.4007, 0.5276, 0.6138], ["Ta", 0.8836, 0.447, 0.8223], ["O", 0.2678, 0.7797, 0.8071], ["Ta", 0.9518, 0.9736, 0.8348], ["Ta", 0.4118, 0.5398, 0.8402], ["Si", 0.0425, 0.0486, 0.5563], ["Si", 0.1451, 0.1019, 0.4759], ["O", 0.5486, 0.0736, 0.687], ["Ta", 0.9376, 0.7205, 0.7914], ["Ta", 0.1678, 0.5702, 0.9114], ["O", 0.6772, 0.2571, 0.6535], ["O", 0.768, 0.0058, 0.9372], ["O", 0.0284, 0.2377, 0.6793], ["O", 0.6462, 0.5514, 0.6042], ["O", 0.3044, 0.6901, 0.9227], ["O", 0.4529, 0.4567, 0.8902], ["O", 0.0169, 0.0554, 0.457], ["O", 0.0419, 0.4571, 0.915], ["O", 0.0737, 0.7059, 0.898], ["O", 0.8626, 0.8789, 0.4343], ["Ta", 0.4582, 0.9901, 0.6426], ["O", 0.6306, 0.1511, 0.9838], ["O", 0.8224, 0.8476, 0.8146], ["Ta", 0.7165, 0.9699, 0.7859], ["O", 0.7584, 0.5593, 0.5289], ["O", 0.8089, 0.2779, 0.4548], ["O", 0.4625, 0.7006, 0.8403], ["O", 0.1927, 0.2757, 0.6331], ["O", 0.9722, 0.918, 0.8884], ["O", 0.367, 0.1645, 0.8774], ["Ta", 0.3545, 0.8456, 0.9341], ["Ta", 0.9978, 0.7744, 0.5824], ["O", 0.7492, 0.3389, 0.8073], ["O", 0.1373, 0.4708, 0.5853], ["O", 0.9457, 0.4973, 0.4586], ["O", 0.2442, 0.5297, 0.8633], ["O", 0.4452, 0.8823, 0.5968], ["O", 0.4765, 0.5789, 0.4577], ["O", 0.8083, 0.0705, 0.6998], ["O", 0.3111, 0.6984, 0.5684], ["O", 0.6288, 0.1229, 0.4316], ["O", 0.581, 0.9387, 0.8209], ["O", 0.7585, 0.6202, 0.7942], ["O", 0.6811, 0.6488, 0.9905], ["O", 0.9116, 0.1105, 0.5518], ["O", 0.7495, 0.5175, 0.7153], ["Si", 0.6173, 0.2324, 0.6092], ["O", 0.4705, 0.8521, 0.6782], ["Ta", 0.956, 0.1328, 0.7246], ["O", 0.5041, 0.5372, 0.9624], ["Ta", 0.8208, 0.4208, 0.4877], ["O", 0.1233, 0.7288, 0.6158], ["O", 0.8093, 0.444, 0.9643], ["O", 0.0778, 0.6553, 0.7597], ["Si", 0.519, 0.4833, 0.5891], ["O", 0.5279, 0.7431, 0.5311], ["O", 0.027, 0.9049, 0.5464], ["O", 0.8855, 0.3428, 0.5335]]}, "structure_after_r2scan": {"lattice_angstrom": [[10.99, 0.0, 0.0], [0.0, 10.99, 0.0], [0.0, 0.0, 32.93]], "sites_fractional": [["Si", 0.9683, 0.9818, 0.4157], ["Si", 0.269, 0.2773, 0.4175], ["Si", 0.0226, 0.5292, 0.4158], ["Si", 0.2303, 0.7215, 0.4146], ["Si", 0.5256, 0.0192, 0.4163], ["Si", 0.728, 0.2185, 0.418], ["Si", 0.4601, 0.4879, 0.4159], ["Si", 0.7692, 0.7772, 0.42], ["Ge", 0.119, 0.3735, 0.3769], ["Si", 0.3784, 0.1304, 0.3786], ["Ge", 0.1198, 0.8734, 0.3783], ["Si", 0.3678, 0.6237, 0.3717], ["Ge", 0.6187, 0.3752, 0.3814], ["Si", 0.8697, 0.124, 0.3746], ["Ge", 0.624, 0.8717, 0.3761], ["Si", 0.8751, 0.634, 0.3781], ["Si", 0.9967, 0.2478, 0.334], ["Ge", 0.2513, 0.002, 0.3358], ["Si", 0.9988, 0.7503, 0.3336], ["Ge", 0.2449, 0.496, 0.3314], ["Si", 0.5003, 0.251, 0.3346], ["Ge", 0.7482, 0.9981, 0.3321], ["Si", 0.4986, 0.7485, 0.3334], ["Ge", 0.7496, 0.5007, 0.3366], ["Si", 0.1236, 0.1264, 0.292], ["Si", 0.3764, 0.3736, 0.292], ["Si", 0.1236, 0.6264, 0.292], ["Si", 0.3764, 0.8736, 0.292], ["Si", 0.6236, 0.1264, 0.292], ["Si", 0.8764, 0.3736, 0.292], ["Si", 0.6236, 0.6264, 0.292], ["Si", 0.8764, 0.8736, 0.292], ["Si", 0.9986, 0.0014, 0.2512], ["Si", 0.2514, 0.2486, 0.2512], ["Si", 0.9986, 0.5014, 0.2512], ["Si", 0.2514, 0.7486, 0.2512], ["Si", 0.4986, 0.0014, 0.2512], ["Si", 0.7514, 0.2486, 0.2512], ["Si", 0.4986, 0.5014, 0.2512], ["Si", 0.7514, 0.7486, 0.2512], ["Ge", 0.1236, 0.3736, 0.2095], ["Si", 0.3764, 0.1264, 0.2095], ["Ge", 0.1236, 0.8736, 0.2095], ["Si", 0.3764, 0.6264, 0.2095], ["Ge", 0.6236, 0.3736, 0.2095], ["Si", 0.8764, 0.1264, 0.2095], ["Ge", 0.6236, 0.8736, 0.2095], ["Si", 0.8764, 0.6264, 0.2095], ["Si", 0.9986, 0.2486, 0.1669], ["Ge", 0.2514, 0.0014, 0.1669], ["Si", 0.9986, 0.7486, 0.1669], ["Ge", 0.2514, 0.5014, 0.1669], ["Si", 0.4986, 0.2486, 0.1669], ["Ge", 0.7514, 0.0014, 0.1669], ["Si", 0.4986, 0.7486, 0.1669], ["Ge", 0.7514, 0.5014, 0.1669], ["Si", 0.1236, 0.1264, 0.1252], ["Si", 0.3764, 0.3736, 0.1252], ["Si", 0.1236, 0.6264, 0.1252], ["Si", 0.3764, 0.8736, 0.1252], ["Si", 0.6236, 0.1264, 0.1252], ["Si", 0.8764, 0.3736, 0.1252], ["Si", 0.6236, 0.6264, 0.1252], ["Si", 0.8764, 0.8736, 0.1252], ["Si", 0.9893, 0.0004, 0.0853], ["Si", 0.254, 0.2512, 0.0839], ["Si", 0.002, 0.4981, 0.0845], ["Si", 0.2565, 0.7452, 0.0852], ["Si", 0.5072, 0.9978, 0.0831], ["Si", 0.7486, 0.251, 0.0825], ["Si", 0.5011, 0.4986, 0.0843], ["Si", 0.7504, 0.7554, 0.0822], ["Ge", 0.1134, 0.3581, 0.0415], ["Si", 0.3839, 0.1286, 0.0436], ["Ge", 0.1064, 0.8546, 0.0495], ["Si", 0.3877, 0.6319, 0.0409], ["Ge", 0.5963, 0.351, 0.0405], ["Si", 0.869, 0.1173, 0.0396], ["Ge", 0.6044, 0.8554, 0.0362], ["Si", 0.8828, 0.626, 0.0434], ["Si", 0.0277, 0.1977, 0.0007], ["Ge", 0.2305, 0.9989, 0.0179], ["Si", 0.0219, 0.7246, 0.9992], ["Ge", 0.2302, 0.5122, 0.0069], ["Si", 0.4736, 0.1667, 0.9802], ["Ge", 0.7192, 0.0125, 0.993], ["Si", 0.5228, 0.6631, 0.9854], ["Ge", 0.7328, 0.5034, 0.0118], ["O", 0.5458, 0.0943, 0.6089], ["Ta", 0.6066, 0.6159, 0.4943], ["O", 0.1306, 0.6211, 0.4313], ["Ta", 0.109, 0.1209, 0.6413], ["O", 0.9242, 0.4615, 0.6154], ["Si", 0.4168, 0.4283, 0.9405], ["O", 0.6688, 0.8647, 0.7322], ["Ta", 0.2433, 0.6796, 0.768], ["O", 0.7859, 0.219, 0.9086], ["O", 0.4194, 0.922, 0.8827], ["O", 0.2249, 0.2322, 0.8104], ["Si", 0.0794, 0.2215, 0.8048], ["O", 0.0116, 0.2451, 0.5988], ["O", 0.2011, 0.2257, 0.4588], ["Ta", 0.2583, 0.5635, 0.6043], ["Ta", 0.8779, 0.3572, 0.926], ["Si", 0.3362, 0.1494, 0.8256], ["O", 0.9154, 0.6071, 0.8281], ["O", 0.4196, 0.0581, 0.946], ["Ta", 0.7126, 0.6749, 0.7249], ["O", 0.0361, 0.1026, 0.8299], ["O", 0.2537, 0.9967, 0.4592], ["O", 0.1443, 0.0842, 0.523], ["O", 0.983, 0.6078, 0.546], ["Ta", 0.8264, 0.5464, 0.5798], ["O", 0.6947, 0.4789, 0.4606], ["O", 0.9883, 0.8123, 0.9602], ["Ta", 0.0715, 0.3931, 0.6418], ["Si", 0.4226, 0.794, 0.5548], ["O", 0.3118, 0.5426, 0.7904], ["O", 0.5168, 0.4441, 0.8128], ["O", 0.2793, 0.0454, 0.641], ["Si", 0.3505, 0.8965, 0.474], ["O", 0.5703, 0.3319, 0.7326], ["O", 0.3545, 0.8847, 0.5228], ["O", 0.561, 0.3108, 0.5773], ["O", 0.3271, 0.0085, 0.8118], ["O", 0.7675, 0.1933, 0.5938], ["O", 0.1814, 0.8961, 0.9157], ["O", 0.2702, 0.4558, 0.9518], ["Si", 0.0498, 0.8326, 0.9153], ["O", 0.8247, 0.4345, 0.8755], ["Ta", 0.412, 0.8591, 0.8211], ["O", 0.1965, 0.513, 0.6554], ["O", 0.9021, 0.4786, 0.7635], ["O", 0.5858, 0.1032, 0.8891], ["O", 0.301, 0.8803, 0.9865], ["O", 0.1167, 0.6169, 0.9797], ["Ta", 0.5851, 0.3039, 0.7875], ["Si", 0.8731, 0.4351, 0.7174], ["O", 0.299, 0.6909, 0.7123], ["O", 0.5314, 0.5003, 0.5319], ["O", 0.704, 0.7267, 0.4613], ["O", 0.9948, 0.4524, 0.6908], ["Si", 0.4488, 0.0656, 0.8978], ["O", 0.0164, 0.3397, 0.8259], ["O", 0.9765, 0.2522, 0.9585], ["O", 0.6433, 0.1327, 0.7635], ["Si", 0.8905, 0.2304, 0.5702], ["O", 0.4443, 0.2899, 0.9538], ["O", 0.1329, 0.0996, 0.9885], ["O", 0.4166, 0.7982, 0.7629], ["O", 0.8239, 0.2929, 0.7194], ["O", 0.0192, 0.8456, 0.8035], ["O", 0.3051, 0.7698, 0.4544], ["O", 0.4793, 0.9433, 0.4564], ["Ta", 0.6416, 0.1911, 0.702], ["O", 0.4958, 0.7684, 0.9515], ["O", 0.0415, 0.2111, 0.7576], ["O", 0.3633, 0.3843, 0.4324], ["O", 0.8742, 0.7438, 0.7276], ["Si", 0.4303, 0.7607, 0.714], ["O", 0.0665, 0.0136, 0.5972], ["O", 0.5439, 0.6705, 0.7079], ["O", 0.7841, 0.0409, 0.8556], ["Si", 0.7306, 0.0853, 0.9001], ["O", 0.4587, 0.2061, 0.8074], ["O", 0.8709, 0.0409, 0.7691], ["O", 0.854, 0.7089, 0.6003], ["O", 0.0481, 0.0339, 0.6892], ["O", 0.4188, 0.4877, 0.6051], ["Ta", 0.8778, 0.438, 0.8218], ["O", 0.252, 0.7816, 0.8137], ["Ta", 0.9296, 0.9684, 0.8323], ["Ta", 0.3995, 0.5343, 0.8435], ["Si", 0.0343, 0.0248, 0.5488], ["Si", 0.1549, 0.0939, 0.474], ["O", 0.5167, 0.0898, 0.6862], ["Ta", 0.9209, 0.7154, 0.7834], ["Ta", 0.1558, 0.562, 0.9134], ["O", 0.6423, 0.2749, 0.6522], ["O", 0.7549, 0.9947, 0.9381], ["O", 0.9942, 0.2346, 0.6707], ["O", 0.666, 0.5149, 0.5976], ["O", 0.2892, 0.683, 0.9241], ["O", 0.4421, 0.4487, 0.8924], ["O", 0.0249, 0.0561, 0.4547], ["O", 0.0303, 0.4479, 0.9164], ["O", 0.06, 0.6945, 0.8974], ["O", 0.8684, 0.8832, 0.4331], ["Ta", 0.4373, 0.9911, 0.6401], ["O", 0.6172, 0.1392, 0.982], ["O", 0.8016, 0.8519, 0.8061], ["Ta", 0.7019, 0.9654, 0.7739], ["O", 0.7657, 0.5597, 0.5238], ["O", 0.7993, 0.2648, 0.4601], ["O", 0.4541, 0.6938, 0.8459], ["O", 0.1986, 0.2673, 0.643], ["O", 0.9648, 0.9082, 0.8841], ["O", 0.352, 0.1517, 0.8746], ["Ta", 0.343, 0.839, 0.9346], ["Ta", 0.005, 0.7457, 0.5741], ["O", 0.7439, 0.3338, 0.806], ["O", 0.1558, 0.4524, 0.5836], ["O", 0.9607, 0.4742, 0.4585], ["O", 0.2334, 0.5191, 0.8647], ["O", 0.4473, 0.8747, 0.5963], ["O", 0.4897, 0.5786, 0.4547], ["O", 0.7776, 0.082, 0.6962], ["O", 0.3349, 0.6826, 0.5669], ["O", 0.629, 0.1158, 0.4327], ["O", 0.5662, 0.9276, 0.8094], ["O", 0.7246, 0.6405, 0.7776], ["O", 0.6674, 0.6421, 0.9917], ["O", 0.9181, 0.1131, 0.5415], ["O", 0.7649, 0.5255, 0.7008], ["Si", 0.6278, 0.2164, 0.607], ["O", 0.4339, 0.8678, 0.681], ["Ta", 0.9332, 0.1372, 0.7181], ["O", 0.4924, 0.5272, 0.9648], ["Ta", 0.8259, 0.4154, 0.4861], ["O", 0.1341, 0.7073, 0.6064], ["O", 0.7947, 0.4415, 0.9637], ["O", 0.0786, 0.6551, 0.7634], ["Si", 0.5382, 0.4565, 0.5783], ["O", 0.5427, 0.743, 0.5302], ["O", 0.0074, 0.8826, 0.5377], ["O", 0.8599, 0.3564, 0.5441]]}, "definitions": "The barrier for holes is the channel's valence edge less the insulator's, and that for electrons is the insulator's conduction edge less the channel's. By our own rule, the glass's valence edge passes over one filled level for every 20 anions, which in oxides usually puts it 0.2 to 0.7 eV under the highest, and with nitrogen can put it further. Its conduction edge passes over up to as many empty levels that are spread over fewer than ten atoms.", "run_times": ["r²SCAN and HSE06 on the channel's crystal in our DFT code (8 atoms): 120 s on 16 vCPUs (Intel Xeon).", "melt, quench and vibrations of the glass with PET-MAD, 6 runs (99 atoms): 1,942 to 2,043 s each on 4 vCPUs (AMD EPYC).", "r²SCAN relaxation of the glass in our DFT code, 6 runs (99 atoms): 217 to 488 s each on 16 vCPUs (AMD EPYC, Intel Xeon).", "levels of the glass in our DFT code, once with HSE06 and twice with dielectric-dependent PBE0, 6 runs (99 atoms): 219 to 528 s each on 16 vCPUs (AMD EPYC, Intel Xeon).", "melt and quench of the insulator on the channel with PET-MAD, 10 runs (226 atoms): 514 to 2,486 s each on 16 vCPUs (AMD EPYC, Intel Xeon).", "r²SCAN relaxation of the stack in our DFT code, 10 runs (226 atoms): 170 to 491 s each on 16 vCPUs (AMD EPYC, Intel Xeon)."]}